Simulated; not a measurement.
{"formula": "Yb2Mn2O7", "space_group": "Fd-3m", "property": "magnetic ordering temperature, exchange couplings and magnons", "method": {"name": "r²SCAN+U (U = 1.7 eV on Mn) fit to collinear orders' energies, with a classical Monte Carlo", "program": "The DFT code and UppASD 6.0.2", "known_error": "On oxides and fluorides with a U it was mostly too low, and came within a quarter of the measured ordering temperature for 7 of 9 in our first test but only 1 of 11 in a second, where it gave 0.1 to 2 times the measured one, and it was far too high for a ferromagnetic iodide."}, "notes": ["The couplings are from the energies of collinear orders, with the relaxed crystal held. 13 runs were made, in cells of up to 44 atoms. The k-meshes have 36 to 125 points.", "The Curie–Weiss temperature is much rougher than an ordering temperature, and can have the wrong sign where couplings compete.", "With a U the couplings and magnons may still be too strong. Classical spins order too low, which can hide that in the temperature.", "The remaining notes are on the crystal's structure and ground state.", "r²SCAN binds trivalent Yb too weakly, by about 0.6 eV for each Yb atom beyond its usual error, and divalent YbCl₂ by 0.4, in our tests against measurement. It also puts Yb's filled 4f levels too high, which narrows the gap of a compound of divalent Yb or closes it.", "Beside the open 4f shell of trivalent Ce, Eu or Yb, the gap in r²SCAN+U usually opens at the 4f levels, and was 4 to 8 times too narrow in our tests on five oxides.", "With spin–orbit coupling a gap in r²SCAN+U is usually too narrow, so it needn't be nearer the real one than the gap without.", "r²SCAN+U can choose the wrong magnetic order, or give one to a crystal that really has none."], "values": {"curie_temperature_K": null}, "structure": {"origin_choice": 2, "cell": {"a": 9.825}, "sites": [["Yb", "16c", 0, 0, 0], ["Mn", "16d", 0.5, 0.5, 0.5], ["O", "8a", 0.125, 0.125, 0.125], ["O", "48f", 0.42, 0.125, 0.125]], "relaxed_in": "r²SCAN+U (U = 1.7 eV on Mn)", "starting_structure": "a guess, made by putting other elements into another crystal's structure, and relaxing or resizing it with learned potentials"}, "ground_state": {"method": "r²SCAN+U", "program": "dft", "energy_above_hull_meV_per_atom": 0, "magnetic_order": "ferromagnetic"}, "notes_on_the_results": {"notes": ["Because of the f moments of Yb, none of the figures below is given as a value.", "They are fitted to E = −Σ J e·e over pairs of unit vectors, so a positive J favours parallel spins. There are 7 couplings, out to 6.0 Å, which take in those of longer bonds. The fit has no separate term for one bond within that reach, at 6.02 Å, so its coupling is either missing or taken in by others. The fit misses the energies by 0.04 meV per spin, where those energies span 18 meV per spin. The spins are Yb 1.0 and Mn 3.0 μB, by the orders' net moments. Spin–orbit coupling is left out, and the functional describes the f moments of Yb badly, so what follows may be far from the truth.", "The chief couplings in meV, each with the first atom's number of such neighbours: Yb–Yb +0.44 (6 at 3.47 Å), −0.05 (12 at 6.02 Å); Yb–Mn +2.24 (6 at 3.47 Å), +0.12 (6 at 4.91 Å), +0.09 (6 at 6.02 Å), −0.06 (6 at 6.02 Å); Mn–Mn +4.05 (6 at 3.47 Å).", "All of one atom's couplings add up to: Yb +16.4, Mn +38.6 meV.", "In the model this order is stable against every small turn, so no spiral, canting or other order lies lower.", "In a classical Monte Carlo (UppASD) it orders at 90 K, against 121 K in mean field. The Curie–Weiss temperature is +119 K for these classical spins.", "Magnons, by UppASD's linear spin-wave theory without anisotropy: their band is 38 meV wide, and the stiffness D of ħω = Dq² is 56 meV Å². That is an exchange stiffness A of 1.5 pJ/m.", "With the same couplings, quantum spins that all had one S would have mean-field and Curie–Weiss temperatures (S + 1)/S times as large as these classical ones. But the model's moments differ in size, and if the real spins do too, no such factor holds."]}, "run_times": {"this_property": ["r²SCAN+U single point, 11 runs (spin-polarised): from 46 s to 2.7 min (both of those: 44 atoms, 36 k-points) on 16 vCPUs, summing to 19 min.", "r²SCAN+U single point, 2 runs (22 atoms, 5×5×5 k-mesh, spin-polarised): 76 to 89 s each on 4 vCPUs (Intel Xeon).", "UppASD, classical Heisenberg Monte Carlo temperature scan with the model's ground state and spin waves (8 spins and 144 couplings per cell, supercells of some thousands of spins): 19 s on 16 vCPUs (AMD EPYC).", "Together these used 5.3 vCPU-hours."]}}